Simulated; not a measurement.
{"formula": "Th3Pt4Al4", "space_group": "Immm", "property": "optical response and colour of a metal", "method": {"name": "r²SCAN", "program": "dft", "known_error": "In our tests on 21 metals, its reflectance near 633 nm missed the measured one by 4 percentage points in the median, but by 19 to 28 in copper, TiN and AuAl₂, and in an earlier test by 38 in VN."}, "notes": ["The spectrum is that of independent particles, without local fields or spin–orbit coupling. The free electrons' damping isn't calculated, but taken as 0.1 eV. The transitions between bands are smeared by 0.1 eV, and their lifetimes, which would smooth peaks and dips, are left out.", "A reflectance is a flat surface's at normal incidence, and the colour is that of its mirror reflection in daylight. They and ε are means over polarisations. The film is free-standing and has that mean ε, and the sunlight is AM1.5G. The sphere is far smaller than the wavelength, and a value for a range is a mean over photon energy.", "The lowest plasmon is taken as the first energy at which ε₁ rises through zero with an ε₂ under 2, or under 5 if that zero is sharp. The strongest peak of energy loss can lie far higher. Over 8 eV ε₁ often grazes zero, so the plasmon can be many eV wide, and another zero could have counted. Its energy hasn't been tested against measurement."], "structure": {"cell": {"a": 4.206, "b": 7.276, "c": 14.424}, "sites": [["Th", "2a", 0, 0, 0], ["Th", "4j", 0.5, 0, 0.3804], ["Pt", "4h", 0, 0.2104, 0.5], ["Pt", "4i", 0, 0, 0.2194], ["Al", "8l", 0, 0.3074, 0.3221]], "relaxed_in": "r²SCAN", "starting_structure": "a guess, made by putting other elements into another crystal's structure, and relaxing or resizing it with learned potentials"}, "values": {"unscreened_plasma_energy_of_free_electrons_eV": 3.55, "least_unscreened_plasma_energy_over_polarisations_eV": 3.06, "polarisation_of_plasmon_and_onset": "along a", "lowest_plasmon_eV": 15.4, "interband_onset_eV": null, "reflectance_percent": {"450 nm": 50, "550 nm": 50, "633 nm": 51, "650 nm": 51}, "permittivity_at_633_nm": {"ε1": 1.9, "ε2": 18}, "interband_ε2": {"0.5 eV": 90, "0.75 eV": 48, "1 eV": 29, "1.25 eV": 22, "1.5 eV": 21, "2 eV": 18, "3 eV": 16, "5 eV": 7.9}, "colour_CIELAB": {"L*": 76, "a*": 0, "b*": 0, "C*": 0}, "sunlight_absorbed_by_an_opaque_piece_percent": 43, "daylight_through_a_10_nm_film_percent": 25, "width_of_hyperbolic_range_eV": 0.0, "absorption_of_a_small_sphere_in_water_um2_per_um3": {"400 to 700 nm": 14, "700 to 1350 nm": 6.3}, "mean_interband_ε2_from_800_to_2500_nm": 36}, "ground_state": {"method": "r²SCAN", "program": "dft", "energy_above_hull_meV_per_atom": 0, "magnetic_order": "none"}, "notes_on_the_results": {"notes": ["The free electrons' plasma energy is 3.55 eV (4.2 along a, 3.1 along b and 3.3 along c). The plasmon is given for light polarised along a, where the crystal conducts best. That polarisation's ε₁ first rises through zero at 1.36 eV, but with an ε₂ of 24 that is too damped to count as a plasmon. The lowest zero that is sharp, or has little loss, is the plasmon at 15.40 eV.", "Up to 8 eV, the mean ε₂ of the transitions between bands has a local peak of 10 at 5.9 eV. For light polarised along a, the ε₂ of the transitions between bands is already over 1 at 0.3 eV, the lowest energy that is looked at, so no onset is given. A clear window, in which it stays under 1 just above the plasmon, is looked for only where the plasmon lies under 5 eV.", "At 633 nm, by axis, ε is −3.2 + 19i along a, 6.0 + 18i along b and 2.7 + 17i along c. Depending on the polarisation, it reflects 56% along a, 48% along b and 49% along c, a contrast of 8 points.", "Between 0.5 and 5 eV, a small sphere of it in water absorbs with its most prominent peak at 4.52 eV, where its cross-section for each volume is 56 μm² per μm³ and ε is −1.5 + 6.3i for the polarisation that absorbs most. The sphere's plasmon needs ε₁ near −3.5 and a small ε₂.", "From 1.32 eV to 2.17 eV, ε₁ is negative for one polarisation and positive for another, and that is the widest of several such stretches. But to count as hyperbolic it has to be larger in size than ε₂ in both, and no such range is 0.05 eV wide. Within that stretch it comes nearest at 1.52 eV, where ε is −1.1 + 27i along a, 3.9 + 19i along b and −3.3 + 17i along c."]}, "run_times": {"this_property": ["r²SCAN single point with independent-particle optics (11 atoms, 300 k-points, 150-point k-mesh for the optics, 182 bands, k·p interpolation between the k-points): 91 s on 4 vCPUs (AMD EPYC)."]}}